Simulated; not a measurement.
{"formula": "Rb2CeY2S6", "space_group": "C2/m", "property": "refractive index and optical absorption", "method": {"name": "r²SCAN+rVV10 by independent particles, moved to HSE06's gap, without excitons, local fields, phonons or spin–orbit coupling", "program": "dft", "known_error": "In our tests on 54 crystals with direct gaps over 1.2 eV, it missed the refractive index measured below the gap by 3% on average, while Abbe numbers were about a quarter too high, and absorption near the edge was often only half the measured."}, "notes": ["r²SCAN+rVV10 misplaces the f levels of Ce, so the transitions from or to them are unreliable.", "The onsets share the error of HSE06's gap. In our three tests on gaps that end in an empty f level, HSE06 without spin–orbit coupling lay 0 to 1.1 eV above the measured optical gap.", "Coordinates of k are in the reciprocal axes of the conventional cell.", "The remaining notes are on the crystal's structure and ground state.", "r²SCAN leaves the 4f electron of trivalent Ce at the Fermi level, which can make an insulator a metal. A partly filled 4f shell has several states in r²SCAN, and a calculation can end in one that is up to 0.1 eV per atom above the lowest.", "The gap in r²SCAN+rVV10 is typically 20 to 30% too narrow, by our tests."], "caution": "Some of these results are doubtful; see the notes after them.", "structure": {"cell": {"a": 6.962, "b": 12.065, "c": 8.08, "beta": 106.86}, "sites": [["Rb", "4g", 0, 0.1679, 0], ["Ce", "2c", 0, 0, 0.5], ["Y", "4h", 0, 0.3338, 0.5], ["S", "4i", 0.2665, 0, 0.3107], ["S", "8j", 0.2286, 0.1664, 0.6891]], "relaxed_in": "r²SCAN+rVV10", "starting_structure": "a calculated one from the Alexandria database"}, "values": {"refractive_index_at_long_wavelengths": 2.15, "electronic_permittivity": 4.63, "refractive_index_at_589_nm": 2.3, "refractive_index_at_589_nm_by_polarisation": {"perpendicular to the ab plane": 2.12, "along a": 2.38, "along b": 2.39}, "birefringence_at_long_wavelengths": 0.185, "birefringence_at_589_nm": 0.272, "abbe_number": null, "onset_of_direct_absorption_at_1_per_μm_eV": 2.75, "onset_above_band_gap_eV": 0.17, "onset_of_direct_absorption_at_10_per_μm_eV": 2.89, "direct_absorption_at_589_nm_per_μm": 0, "efficiency_of_an_ideal_solar_cell_0.5_μm_thick_by_direct_absorption_percent": 8.1}, "ground_state": {"method": "r²SCAN+rVV10", "program": "dft", "energy_above_hull_meV_per_atom": 29, "magnetic_order": "none"}, "notes_on_the_results": {"notes": ["Every transition is moved up by 1.10 eV, which makes the least direct gap 2.60 eV, as in HSE06. That is also its band gap, to within 0.02 eV.", "The transition across r²SCAN+rVV10's least direct gap, at the zone-boundary point k = (0, 1, 0), is forbidden or nearly so: its Kane energy 2|p|²/m is under 0.01 eV. The first transition at that point whose mean Kane energy is 1 eV or more lies 2.00 eV higher.", "Some polarisation reaches 1 per μm at 2.73 eV, and at 2.89 eV all of them do, a spread of 0.17 eV. The first polarisation lies at 4° from a and the last perpendicular to the ab plane, 88° apart.", "Up to 10 eV, the mean ε₂, smoothed by 0.1 eV, has peaks of 2.6 at 3.4 eV, 5.1 at 5.2 eV and 7.2 at 8.0 eV.", "The mean index rises by 0.1775 from 656 to 486 nm, for an Abbe number of 7.3, which doesn't count, since the crystal absorbs at or near those wavelengths.", "Sunlight (AM1.5G) offers 5.2 mA/cm² above the band gap of 2.58 eV, of which a film 500 nm thick on a mirror, with no reflection at its front, absorbs 3.9. With only the radiative loss of a perfect absorber with that gap, a film's efficiency would be 8.1%.", "Spin–orbit coupling, which is left out, narrows the band gap by 0.09 eV, and may move the onsets by as much.", "The remaining notes are on the crystal's structure and ground state.", "Its Ce comes out tetravalent, with no moment, which is doubtful in a compound without N, O, F or Cl: in our tests Ce was trivalent in all 30 such compounds that had a gap and a measured structure, though most of their formulas ask for that. So the real crystal, if it exists, may have moments on Ce, and then a narrower gap or none, whatever the method's usual error."]}, "run_times": {"this_property": ["HSE06 single point with band energies (11 atoms, 48 k-points, bands at 4 k-points): 82 s on 16 vCPUs (AMD EPYC).", "r²SCAN+rVV10 single point with independent-particle optics (11 atoms, 48 k-points, 124 bands, k·p interpolation between the k-points): 2.5 min on 4 vCPUs (Intel Xeon).", "r²SCAN+rVV10 single point with independent-particle optics (11 atoms, 48 k-points, 1 k-point for the optics, 43 empty bands): 63 s on 4 vCPUs (Intel Xeon).", "Together these used 36 vCPU-minutes."]}}